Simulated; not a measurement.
{"formula": "HoCoGe", "space_group": "Pnma", "property": "electric field gradients and quadrupole couplings", "method": {"name": "r²SCAN", "program": "our DFT code", "known_error": "In our tests on 74 crystals, none a known magnet or with a U, 83 quadrupole couplings lay typically 10% from the measured ones, but small ones can be far off, and in four salts with nearly degenerate d orbitals Fe's Mössbauer splittings were mostly 1.6 to 3 times too large."}, "notes": ["The gradients are for atoms at rest. Vzz is the tensor's principal value of largest size. A coupling is the size of eQVzz/h, for the isotope's tabulated quadrupole moment Q (Stone, IAEA, INDC(NDS)-0833, 2021).", "The gradients are those of the magnetic state, whose order, uneven filling of the orbitals or slight distortion can give a site a gradient or an asymmetry that the structure's symmetry forbids. Where it makes a site's atoms differ, the largest is given. An NQR line leaves out the hyperfine field of that order, which would split it.", "In our tests on five metals of lanthanides with 4f in the core, each relaxed in both codes, our DFT code's and VASP's gradients at atoms other than the lanthanide and Pt differed by up to a quarter, and small ones and their asymmetries by more.", "Any hyperfine field from the 4f moments of Ho is left out.", "The remaining notes are on the crystal's structure and ground state.", "A real form can lie above another if it is made at high pressure or temperature. DFT can also misrank two forms, as r²SCAN puts rutile above anatase, and hcp Co above bcc.", "Ho is calculated as trivalent, with its 4f electrons held in the core, so their moment and levels are left out. Its PAW file is pslibrary's, regenerated with an added f projector that was set by agreement with VASP.", "r²SCAN puts the magnetic metals Cr, Fe and Co too low in energy beside many of their compounds, so one that has been made can seem unstable, most of all where that element is among its competing phases.", "A non-collinear magnetic order, of which none was calculated, may be lower.", "r²SCAN can give a metal moments that are too large, or that the real one lacks, and can choose the wrong order."], "caution": "Some of these results are doubtful; see the notes after them.", "values": {"sites": {"Ho": {"Vzz_1e21_V_per_m2": null}, "Co": {"Vzz_1e21_V_per_m2": 4.81, "asymmetry": 0.81, "Vzz_axis": "at 90° to its shortest bond (to Ge)", "isotope": "59Co", "quadrupole_coupling_size_MHz": 48.8, "highest_NQR_line_MHz": 9.73}, "Ge": {"Vzz_1e21_V_per_m2": -3.28, "asymmetry": 0.74, "isotope": "73Ge", "quadrupole_coupling_size_MHz": 15.5, "highest_NQR_line_MHz": 2.47}}}, "structure": {"cell": {"a": 6.918, "b": 4.258, "c": 7.064}, "sites": [["Ho", "4c", 0.0178, 0.25, 0.2016], ["Co", "4c", 0.3416, 0.25, 0.9315], ["Ge", "4c", 0.2028, 0.25, 0.6021]], "relaxed_in": "r²SCAN", "starting_structure": "a calculated one from the Materials Project"}, "ground_state": {"method": "r²SCAN", "program": "our DFT code", "energy_above_hull_meV_per_atom": 10, "magnetic_order_without_4f_moments": "antiferromagnetic"}, "notes_on_the_results": {"notes": ["In 10²¹ V/m², Vzz comes out as +7.29 (asymmetry 0.95) at Ho. That isn't given as a value, since the 4f electrons are frozen as a round shell, which leaves out their own gradient.", "By Löwdin's projections, Co's d orbitals hold 7.86 electrons, and dxy + dx²−y² − (dxz + dyz)/2 − dz² is +0.11, with z along the axis of Vzz. These counts move charge from anions to cations, so they compare only between sites with like neighbours, and to about 0.03 electron. A positive imbalance makes Vzz more positive, but uneven p orbitals, which aren't counted, often outweigh it.", "At Ge, a coarser mesh of k-points may change the gradient by up to a quarter, or by 0.04 × 10²¹ V/m² where it is small.", "Where the asymmetry is near 1, Vzz's sign and axis say little.", "The remaining notes are on the crystal's structure and ground state.", "The crystal lies 10 meV per atom above another structure of this formula, one built by analogy with a form of CeCoGe, in space group P4/nmm."]}, "run_times": {"this_property": ["Our DFT code, r²SCAN single point with electric field gradients, 2 runs (12 atoms, spin-polarised): 86 s (400 k-points) and 2.4 min (924 k-points) on 16 vCPUs (AMD EPYC).", "Our DFT code, r²SCAN single point (12 atoms, 400 k-points, spin-polarised): 92 s on 16 vCPUs (AMD EPYC).", "Together these used 86 vCPU-minutes."]}}